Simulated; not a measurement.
{"formula": "Li2Ag3PuO6", "space_group": "C2/m", "property": "magnetic ground state among collinear orders", "method": {"name": "r²SCAN", "program": "dft", "known_error": "On compounds of Ce, Yb and the actinides in our tests, it told rightly whether a magnet has a net moment or is an antiferromagnet in 29 of 41, and gave moments to 30 of 43 that have no magnetic order."}, "notes": ["The moments are spins alone, and a site's is that within a sphere whose radius is about 0.4 of its atom's shortest bond.", "A label such as O1 counts that element's sites, in the structure's order.", "The values with spin–orbit coupling rest on a further run, with no atom moved and the spins started along c. All the others leave it out. A small change in an actinide's spin doesn't show that the coupling matters little.", "A partly filled 5f shell has several states in r²SCAN, and a calculation can end in one that is up to 0.1 eV per atom above the lowest, with another gap and another ranking of the magnetic orders.", "The moments on plutonium are the spins alone, without the orbital moment, which opposes the spin and is usually as large or larger. The real moments on plutonium, and their order, may be quite different, or they may vanish.", "r²SCAN puts the filled 5f levels of plutonium too high and the empty ones too low, so the real gap may be much wider than r²SCAN's, as it was by 1.5 to 2 eV in our tests of three dioxides.", "With spin–orbit coupling a gap in r²SCAN is usually too narrow, so it needn't be nearer the real one than the gap without."], "caution": "Some of these results are doubtful; see the notes after them.", "values": {"magnetic_order": "ferromagnetic", "kind_of_order_is_decided_in_this_method": false, "net_moment_μB_per_formula_unit": 1.0, "magnetisation_T": 0.076, "site_moments_μB": {"Pu": 1.22, "O1": -0.07, "O2": -0.07}, "with_spin_orbit": {"sizes_of_spin_moments_μB": {"Pu": 1.12}, "net_spin_moment_μB_per_formula_unit": 0.96}, "without_it_on_the_same_k_points": {"sizes_of_spin_moments_μB": {"Pu": 1.22}, "net_spin_moment_μB_per_formula_unit": 1.0}, "list_of_orders": [{"order": "spins opposed in none of the Pu–Pu pairs at 5.33 Å, all at 6.51 Å and all at 7.19 Å", "energy_meV_per_magnetic_atom": -0.2}, {"order": "parallel spins", "energy_meV_per_magnetic_atom": 0}, {"order": "spins opposed in 2/3 of the Pu–Pu pairs at 5.33 Å, all at 6.51 Å and none at 7.19 Å", "energy_meV_per_magnetic_atom": 0.0}, {"order": "spins opposed in 2/3 of the Pu–Pu pairs at 5.33 Å, none at 6.51 Å and none at 7.19 Å", "energy_meV_per_magnetic_atom": 0.1}]}, "structure": {"cell": {"a": 5.341, "b": 9.221, "c": 6.505, "beta": 106.01}, "sites": [["Li", "4g", 0, 0.1668, 0], ["Ag", "2c", 0, 0, 0.5], ["Ag", "4h", 0, 0.3363, 0.5], ["Pu", "2b", 0, 0.5, 0], ["O", "4i", 0.1243, 0, 0.8287], ["O", "8j", 0.1011, 0.3399, 0.8287]], "relaxed_in": "r²SCAN", "starting_structure": "a calculated one from the Alexandria database"}, "ground_state": {"method": "r²SCAN", "program": "dft", "energy_above_hull_meV_per_atom": 0}, "notes_on_the_results": {"notes": ["By their coarse meshes of k-points, the list's energies can be several meV off.", "The lowest orders that were compared lie within 1 meV per magnetic atom of each other, so in this method the crystal would order only below about 10 K, if at all, unless other pairs of spins couple more strongly.", "The magnetic order is undecided, since the lowest states are too close to rank with confidence. One of them has opposed spins and no net moment, and the values are for another.", "No state is clearly lower than this one, of those found from seven collinear starts. The list's distances and energies, per Pu, are from rougher runs with fewer k-points, on the structure relaxed from parallel spins. With the full k-points, and relaxed only where that promised a gain, the best other state lies 0.2 meV per Pu lower. That is so slight that parallel spins are shown by convention. The gap depends on the order: in r²SCAN and on the same k-points, another state, with opposed spins and no net moment, has a gap that is 0.11 eV wider. The list leaves out further states, from +0.3 up."]}}